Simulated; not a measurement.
{"formula": "TiRuP", "space_group": "P-62m", "property": "surface energy and work function", "of": {"face": "(0 0 0 1)", "terminations": ["Ru3P2, with Ti3P at 1.83 Å beneath it as cut", "Ti3P, with Ru3P2 at 1.83 Å beneath it as cut"]}, "method": {"name": "r²SCAN on a slab", "program": "dft", "known_error": "In our r²SCAN tests, work functions were 0.2 eV too low on average and up to 0.7 (37 faces of 16 crystals), and five elements' mean surface energies within 21% of measurement; compounds' are untested."}, "notes": ["The surface stress is rough: in our test on one face of a metal, it went from 0.8 to 1.9 N/m with the mesh and the thickness.", "The cut breaks 26.8 Ti–Ru (2.76 to 2.91 Å), 17.9 Ti–P (2.62 Å) and 8.9 Ru–P (2.41 Å) bonds per nm², for the two new faces together.", "The slab's two sides differ, so its energy and stress are their means, and any pair of numbers is in the order of the terminations.", "The slab is bare and stoichiometric. A learned potential (PET-OMat) chose its cut and starting positions, from which r²SCAN relaxed it, with its middle held. A reconstruction may have been missed, and no other thickness was tried.", "The remaining notes are on the crystal's structure and ground state.", "A real form can lie above another if it is made at high pressure or temperature. DFT can also misrank two forms, as r²SCAN puts rutile above anatase, and hcp Co above bcc."], "caution": "The crystal's structure or ground state is in some doubt; see the notes after the results.", "structure": {"cell": {"a": 6.223, "c": 3.663}, "sites": [["Ti", "3f", 0.4173, 0, 0], ["Ru", "3g", 0.7489, 0, 0.5], ["P", "1a", 0, 0, 0], ["P", "2d", "1/3", "2/3", 0.5]], "relaxed_in": "r²SCAN", "starting_structure": "a calculated one from the Materials Project", "slab": {"atoms": 27, "thickness_A": 11.0, "surface_cell": {"a": 6.22, "b": 6.22, "gamma": 120.0}}}, "values": {"mean_surface_energy_J_per_m2": 2.48, "work_function_eV": [4.86, 4.09], "mean_tensile_surface_stress_averaged_over_directions_N_per_m": 0.7, "outer_atoms_move_out_from_slab_middle_A": [{"Ru": -0.17, "P": 0.1}, {"Ti": -0.22, "P": 0.19}]}, "ground_state": {"method": "r²SCAN", "program": "dft", "energy_above_hull_meV_per_atom": 12, "magnetic_order": "none"}, "notes_on_the_results": {"notes": ["The remaining notes are on the crystal's structure and ground state.", "The crystal lies 12 meV per atom above another structure of this formula, one built by analogy with a form of TiFeP, in space group Pnma."]}, "run_times": {"this_property": ["The learned potential PET-OMat, first guess at the structure, which DFT may not use (9 atoms): 7 s on 4 vCPUs (Intel Xeon).", "The learned potential PET-OMat, screening and relaxations of candidate slabs, 3 runs (at most 112 atoms): from 30 s (1 face) to 5.2 min (11 faces) on 16 vCPUs, summing to 6.7 min.", "r²SCAN relaxation in a fixed cell, 3 runs (cell with vacuum): from 25 s (27 atoms, 36 k-points, 6 steps) to 2.0 min (54 atoms, 25 k-points, 7 steps) on 16 vCPUs (AMD EPYC), summing to 3.7 min.", "r²SCAN single point, 4 runs: from 26 s (27 atoms, 81 k-points, cell with vacuum) to 89 s (54 atoms, 64 k-points, cell with vacuum) on 16 vCPUs (AMD EPYC), summing to 3.6 min.", "r²SCAN single point, 2 runs (9 atoms): 23 s (1,458 k-points) and 85 s (1,792 k-points) on 4 vCPUs (AMD EPYC).", "Together these used 3.8 vCPU-hours.", "These runs were for 3 cuts of its faces together."]}}